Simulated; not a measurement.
{"formula": "NaW2O2F9", "space_group": "P2/c", "property": "electric field gradients and quadrupole couplings", "method": {"name": "r²SCAN+rVV10", "program": "dft", "known_error": "In our tests on 74 crystals, 83 quadrupole couplings of various elements lay typically 10% from the measured ones, and within 25% four times in five, though small ones can be far off."}, "notes": ["The gradients are for atoms at rest. Vzz is the tensor's principal value of largest size. A coupling is the size of eQVzz/h, for the isotope's tabulated quadrupole moment Q (Stone, IAEA, INDC(NDS)-0833, 2021). A site's number counts its element's sites in the structure's order.", "Spin–orbit coupling is left out, which can move the gradients at and beside W. In our tests it moved some heavy elements' by next to nothing, and Bi's in Bi₂Se₃ by over half.", "We haven't compared a gradient at W with measurement, so the known error doesn't cover it.", "The remaining notes are on the crystal's structure and ground state.", "In a wide-gap oxide of Ti, V, Nb, Ta, Mo or W, the gap in r²SCAN+rVV10 is typically 0 to 15% below the measured edge of absorption, by our tests."], "caution": "Some of these results are doubtful; see the notes after them.", "values": {"sites": {"Na": {"Vzz_1e21_V_per_m2": 0.49, "asymmetry": 0.51, "Vzz_axis": "at 75° to its shortest bond (to F)", "isotope": "23Na", "quadrupole_coupling_size_MHz": 1.24, "highest_NQR_line_MHz": 0.645}, "W": {"Vzz_1e21_V_per_m2": 2.41, "asymmetry": 0.79}, "O": {"Vzz_1e21_V_per_m2": -5.11, "asymmetry": 0.09, "isotope": "17O", "quadrupole_coupling_size_MHz": 3.16, "highest_NQR_line_MHz": 0.948}, "F1": {"Vzz_1e21_V_per_m2": 8.52, "asymmetry": 0.35}, "F2": {"Vzz_1e21_V_per_m2": 8.32, "asymmetry": 0.33}, "F3": {"Vzz_1e21_V_per_m2": 8.17, "asymmetry": 0.39}, "F4": {"Vzz_1e21_V_per_m2": 7.32, "asymmetry": 0.36}, "F5": {"Vzz_1e21_V_per_m2": 6.68, "asymmetry": 0.85}}}, "structure": {"cell": {"a": 8.063, "b": 6.48, "c": 8.656, "beta": 114.62}, "sites": [["Na", "2e", 0, 0.1899, 0.25], ["W", "4g", 0.2683, 0.2662, 0.9378], ["O", "4g", 0.4784, 0.3212, 0.0845], ["F", "2e", 0, 0.8224, 0.25], ["F", "4g", 0.149, 0.2253, 0.0826], ["F", "4g", 0.1632, 0.4709, 0.3967], ["F", "4g", 0.2848, 0.0218, 0.4345], ["F", "4g", 0.3088, 0.2843, 0.7433]], "relaxed_in": "r²SCAN+rVV10", "starting_structure": "a calculated one from the Open Quantum Materials Database"}, "ground_state": {"method": "r²SCAN+rVV10", "program": "dft", "energy_above_hull_meV_per_atom": 0, "magnetic_order": "none"}, "notes_on_the_results": {"notes": ["Where the asymmetry is near 1, Vzz's sign and axis say little."]}, "run_times": {"this_property": ["r²SCAN+rVV10 single point with electric field gradients (28 atoms, 100 k-points): 26 s on 16 vCPUs (Intel Xeon)."]}}